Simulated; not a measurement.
{"formula": "Cs2PbCl3F", "space_group": "Immm", "property": "relaxed structure and formation energy", "method": {"name": "r²SCAN+rVV10", "program": "dft"}, "notes": ["A learned potential took the relaxation's first steps, and DFT finished it. No distortion of lower symmetry was looked for, except any that an order of spins or orbitals brings, so the crystal may be unstable against one.", "The values with spin–orbit coupling rest on a further run, with no atom moved. All the others leave it out. In our tests on four compounds of Pb, formation energies lay 0.12 eV per atom below measured enthalpies on average without the coupling, and 0.03 below with it.", "The hull is built from a list of measured and predicted phases of these elements, in the same method. Most of those were relaxed by a learned potential and then loosely by DFT, which in a few left the potential's cell as it was.", "Without spin–orbit coupling, which lowers free atoms of Tl, Pb, Bi and Po, the cohesive energy is too high.", "A label such as Cl1 counts that element's sites, in the structure's order.", "The formation energy is relative to bcc Cs, fcc Pb, Cl₂ molecules and F₂ molecules.", "Our list of phases has no other structure of this formula, so none was compared.", "Without spin–orbit coupling, the gap in r²SCAN+rVV10 of a halide of Tl or Pb is typically about 10% too narrow.", "With spin–orbit coupling a gap in r²SCAN+rVV10 is usually too narrow, so it needn't be nearer the real one than the gap without."], "structure": {"cell": {"a": 4.747, "b": 5.629, "c": 17.762}, "sites": [["Cs", "4i", 0, 0, 0.3554], ["Pb", "2a", 0, 0, 0], ["Cl", "2d", 0.5, 0, 0.5], ["Cl", "4i", 0, 0, 0.1638], ["F", "2b", 0, 0.5, 0.5]], "relaxed_in": "r²SCAN+rVV10", "before_relaxation": {"source": "a calculated one from the Alexandria database", "space_group": "Immm", "cell": {"a": 4.848, "b": 5.745, "c": 18.112}, "sites": [["Cs", "4i", 0, 0, 0.3542], ["Pb", "2a", 0, 0, 0], ["Cl", "2d", 0.5, 0, 0.5], ["Cl", "4i", 0, 0, 0.1625], ["F", "2b", 0, 0.5, 0.5]]}}, "values": {"formation_energy_eV_per_atom": -2.175, "energy_above_hull_meV_per_atom": 59, "cohesive_energy_eV_per_atom": 3.53, "band_gap_eV": 3.2, "gap_is_direct": true, "least_direct_gap_eV": 3.2, "density_g_per_cm3": 4.19, "volume_Å3_per_atom": 33.9, "magnetic_order": "none", "formation_energy_with_spin_orbit_eV_per_atom": -2.128, "band_gap_with_spin_orbit_eV": 2.35, "least_direct_gap_with_spin_orbit_eV": 2.35, "dimensions_of_bonding": 3, "is_polar": false, "nearest_neighbours_Å": {"Pb–F": 2.37, "Pb–Cl": 2.81, "Cs–Cl": 3.4}, "neighbours": {"Cs": "7 Cl (1 at 3.40, 2 at 3.50 and 4 at 3.70 Å) and 2 F at 3.81 Å", "Pb": "2 F at 2.37 Å (180° apart) and 4 Cl (2 at 2.81 and 2 at 2.91 Å) [PbF₂Cl₄ octahedron]", "Cl1": "2 Pb at 2.81 Å (180° apart) and 4 Cs at 3.50 Å", "Cl2": "1 Pb at 2.91 Å and 5 Cs (1 at 3.40 and 4 at 3.70 Å)", "F": "2 Pb at 2.37 Å (180° apart) and 4 Cs at 3.81 Å"}, "lowest_mixture_of_other_formulas": [{"formula": "CsCl", "space_group": "Pm-3m", "share_of_atoms": 0.571, "formation_energy_eV_per_atom": -2.341, "structure_is_from": "the Materials Project"}, {"formula": "PbClF", "space_group": "P4/nmm", "share_of_atoms": 0.429, "formation_energy_eV_per_atom": -2.091, "structure_is_from": "the Materials Project"}], "energy_above_that_mixture_meV_per_atom": 59}, "notes_on_the_results": {"notes": ["Through its 4 Cl and 2 F, Pb shares corners with 4 Pb (Pb–F/Cl–Pb 180°). That count leaves out Cs.", "No moments survive from a start with parallel spins.", "The band gap is direct, at the zone-boundary point k = (0.5, 0.5, 0). Here k is in the reciprocal axes of the conventional cell."], "on_the_method": {"known_error": "On compounds with a large volume per atom in our tests, it missed measured formation enthalpies by 0.06 eV per atom and volumes by 1.7% on average. Its competing phases and elements may have used any of our builds. Put on one zero, their energies agreed within 0.13 meV per atom in nine of ten, but about one magnetic run in fifty ended in another state."}}, "run_times": {"relaxation_and_ground_state": ["The learned potential PET-MAD, first guess at the structure, which DFT may not use (7 atoms): 10 s on 4 vCPUs (AMD EPYC).", "r²SCAN+rVV10 single point, 3 runs (7 atoms): from 6 s (36 k-points) to 29 s (200 k-points) on 4 vCPUs (Intel Xeon), summing to 51 s.", "r²SCAN+rVV10 relaxation (7 atoms, 36 k-points, 5 steps): 13 s on 4 vCPUs (Intel Xeon).", "r²SCAN+rVV10 single point with band energies, 2 runs (7 atoms, 36 k-points): 10 s (bands at 22 k-points) and 12 s (bands at 63 k-points) on 4 vCPUs (Intel Xeon).", "r²SCAN+rVV10+SOC single point with band energies, 2 runs (7 atoms, 36 k-points): 6 s (bands at 9 k-points) and 12 s (with a search for the band edges over many further k-points) on 16 vCPUs (Intel Xeon).", "Together these used 11 vCPU-minutes."]}}